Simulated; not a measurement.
{"formula": "HfSe3", "space_group": "P2_1/m", "property": "point defect", "of": {"defect": "P on Se's site", "site": ["Se", "2e", 0.6117, 0.25, 0.8307]}, "method": {"name": "DD-RSH-CAM supercell at one k-point, with the atoms held where r²SCAN+rVV10 left them after a search in PBEsol, and corrected for its size", "program": "VASP 6.6.1, with our DFT code for the band gap and the permittivities, and pydefect 0.10.1 for the correction", "known_error": "Four deep acceptors' levels were 0.4 to 1.2 eV deeper than measured."}, "notes": ["Charges from +1 to −1 were calculated, in a supercell of 48 atoms whose images lie 10.3 Å apart. There, at one mean-value k-point, away from Γ, VASP relaxed nine defect structures with PBEsol, and then, with r²SCAN+rVV10, the best at each charge that the defect held. A relaxation stops, often at its first step in the second functional, once it is predicted to gain under 4 meV more in the first or 8 meV in the second, and that gain is counted. One that runs out of steps may have up to 50 meV left. The size correction (after Kumagai and Oba) uses a static permittivity of 6.7 to 16.5 by axis. Of three sites it is on the one that is lowest at a charge of −1, by 0.00 and 0.63 eV in PBEsol. Its other charges were started only there, and on another site its levels may differ.", "Only the nearest neighbours are listed, so longer bonds may be left out.", "The remaining notes are on the crystal's structure and ground state.", "With spin–orbit coupling a gap in r²SCAN+rVV10 is usually too narrow, so it needn't be nearer the real one than the gap without."], "caution": "The crystal's structure or ground state is in some doubt; see the notes after the results.", "values": {"host_band_gap_eV": 1.02, "stable_charges": [0, -1], "transition_levels": [{"charges": "0/-1", "above_valence_band_eV": 0.55, "below_conduction_band_eV": 0.46}]}, "structure": {"cell": {"a": 5.404, "b": 3.726, "c": 9.464, "beta": 97.66}, "sites": [["Hf", "2e", 0.214, 0.25, 0.3435], ["Se", "2e", 0.047, 0.25, 0.8259], ["Se", "2e", 0.6117, 0.25, 0.8307], ["Se", "2e", 0.7372, 0.25, 0.4469]], "relaxed_in": "r²SCAN+rVV10", "starting_structure": "a calculated one from the Materials Project"}, "ground_state": {"method": "r²SCAN+rVV10", "program": "our DFT code", "energy_above_hull_meV_per_atom": 0, "magnetic_order": "none"}, "notes_on_the_results": {"notes": ["VASP then ran DD-RSH-CAM on two of the defect's structures and on the perfect cell, with the atoms held. Those are the states that were stable in r²SCAN or might become so, and the hybrid hasn't tested any other charge. The valence-band top is the perfect cell's highest level, moved by r²SCAN's step from its k-point to the true top, and the gap of 1.0 eV is DD-RSH-CAM's by our DFT code. These values leave out spin–orbit coupling, which narrows the ground state's gap by 0.11 eV. DD-RSH-CAM's share of exact exchange falls from 100% at short range to 11% at long range, which is the inverse of the crystal's electronic permittivity, and is half way between at 0.4 Å. Where a band edge is made of d levels whose shell isn't full, DD-RSH-CAM's gap can be far too wide: by 1 to 3 eV in the monoxides from MnO to NiO (Liu et al., 2020, J. Phys.: Condens. Matter 32, 015502). In our tests it is 0.7 eV too wide in TiO₂, whose shell is empty, and in LiCoO₂, whose cobalt has no moment, it is 6.5 eV where HSE06 gives 4.2.", "As the Fermi level rises through the gap, the defect's charge goes from 0 to −1. (0/−1) lies 0.55 eV above the valence-band top and 0.46 eV below the conduction-band bottom. No positive state was found to be stable in the gap.", "Counting from the valence-band top, the study from r²SCAN+rVV10's energies, in HSE06's gap of 0.9 eV, has (0/−1) at 0.43 eV. That puts (0/−1) 0.52 eV below HSE06's conduction-band bottom.", "At a charge of −1, it has 1 Se at 2.32 Å and 2 Hf at 2.56 Å, where Se had 1 Se at 2.36 Å and 2 Hf at 2.74 Å, and lies 0.3 Å off the site. At a charge of 0, with one unpaired electron and 43% of the atoms' spin on one P, it has 1 Se at 2.28 Å and 2 Hf at 2.63 Å, where Se had 1 Se at 2.36 Å and 2 Hf at 2.74 Å, and lies 0.3 Å off the site.", "The remaining notes are on the crystal's structure and ground state.", "At its size, the gap in r²SCAN+rVV10 is typically 20 to 40% too narrow, by our tests, and can be under half the real one."]}, "run_times": {"this_property": ["Our DFT code, r²SCAN DFPT permittivity and Born charges with their ground state (8 atoms, 126 k-points, 840-point k-mesh for the density and further k-points of its own for the field's response): 10 min on 16 vCPUs (Intel Xeon).", "Our DFT code, RPA@r²SCAN dielectric matrix at one q-point with its ground state (8 atoms, 4 k-points, 788 empty bands, 150 eV screening cutoff): 22 s on 16 vCPUs (Intel Xeon).", "Our DFT code, DD-RSH-CAM single point (8 atoms, 80 k-points): 66 s on 16 vCPUs (AMD EPYC).", "Our DFT code, DD-RSH-CAM's screened stand-in single point with band energies (8 atoms, 80 k-points, bands at 4 k-points): 1.9 min on 16 vCPUs (AMD EPYC).", "Our DFT code, r²SCAN single point, 2 runs (8 atoms): 7 s (48 k-points) and 14 s (210 k-points) on 4 vCPUs (AMD EPYC).", "Our DFT code, r²SCAN single point with band energies (8 atoms, 126 k-points, bands at 191 k-points): 7 s on 16 vCPUs (AMD EPYC).", "Our DFT code, r²SCAN single point with band energies, 3 runs (8 atoms): from 10 s (126 k-points, bands at 19 k-points) to 12 s (126 k-points, bands at 24 k-points) on 4 vCPUs (AMD EPYC), summing to 33 s.", "Our DFT code, HSE06 single point with band energies (8 atoms, 80 k-points, bands at 4 k-points): 2.0 min on 16 vCPUs (Intel Xeon).", "Our DFT code, r²SCAN DFPT Γ-point phonons, permittivity and Born charges with their ground state (8 atoms, 126 k-points, 840-point k-mesh for the density and further k-points of its own for the field's response): 11 min on 16 vCPUs (AMD EPYC).", "pydefect, finite-size charge corrections, 10 runs: 2 s each on 4 vCPUs, summing to 20 s.", "Its runs, timed or not, include those on the perfect crystal, and the semilocal search for the defect's structures."]}}